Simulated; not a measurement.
{"material": "amorphous In₀.₆Hf₀.₄O₁.₇ on GaN", "family": "amorphous insulators on GaN and silicon carbide", "design": {"channel": "GaN", "host": "In", "guest": "Hf", "share": 0.4, "nitrogen": 0}, "what": "one periodic stack of amorphous In₀.₆Hf₀.₄O₁.₇ and GaN(0001), with two interfaces", "formula": "Ga120Hf17In26H18N120O82", "method": "Quenched from the melt with the learned potential PET-MAD, and partly relaxed in r²SCAN with the channel's inner planes held. The barriers use this stack's line-up, HSE06 edges for the channel, and dielectric-dependent PBE0 edges for the vibrating glass. The channel is two mirrored halves, whose backs are capped with hydrogen and face each other across a gap.", "check_against_measurements": {"summary": "Barriers for holes were compared with 18 photoemission values from three groups, mostly of simple oxides on GaN. A change of insulator within one group's values was 0.63 eV off, against 1.03 eV for predicting no change, but among the metal oxides alone it was hardly better than predicting no change. Barriers for electrons failed the same check (1.6 eV off, no better than no change), and oxynitrides, the interface's own dipole and the other properties are unchecked.", "properties": {"barrier for holes": {"bar": "missed, with an error in a change of 0.63 eV, where 0.5 was allowed and predicting no change gives 1.03", "least_change_taken_as_resolved": "0.65 eV"}}, "failed": {"barrier for electrons": "an error in a change of 1.63 eV, against a bar of 0.50 and 1.60 for predicting no change"}}, "known_limit": "Against 12 measured cases on GaN and SiC, ten of this method's conduction edges were within about 0.8 eV, as often high as low. MgO's was about 3 eV too low, and that of an oxide of Al and Ti 1.5 eV too high. So a change in the barrier for electrons between insulators was no better than predicting none.", "caveats": ["By our own rule, a cell is partly crystallised if its cations' strongest Bragg peak is over half a perfect crystal's. Glassy ones have 0.15 to 0.4 of it, and some lie between.", "The hybrid's gaps of these glasses can miss those of real films by about 2 eV either way. Silica's is 9.9 eV against a measured 8.9 (Afanas'ev and Stesmans, 2000), and MgO's barriers on GaN are 2.3 eV for holes and 0.1 for electrons, against a measured 1.2 and 2.8 (Supardan and colleagues, 2019)."], "quench_ps": 13.8, "partly_crystallised": false, "strongest_bragg_peak_of_the_cations": 0.194, "barriers_ev": {"electrons": -0.415, "holes": 1.03}, "r2scan_gap_at_one_k_point_ev": 1.997, "largest_force_left_ev_angstrom": 0.1, "structure_from_learned_potential": {"lattice_angstrom": [[9.567, 5.524, 0.0], [-9.567, 5.524, 0.0], [0.0, 0.0, 46.894]], "sites_fractional": [["Ga", 0.9948, 0.4958, 0.6005], ["Ga", 0.1651, 0.8347, 0.598], ["Ga", 0.9974, 0.9999, 0.5986], ["Ga", 0.1603, 0.3293, 0.599], ["Ga", 0.336, 0.6721, 0.5987], ["Ga", 0.3271, 0.1656, 0.5962], ["Ga", 0.4957, 0.5009, 0.5983], ["Ga", 0.6668, 0.8315, 0.597], ["Ga", 0.5001, 0.0029, 0.5986], ["Ga", 0.6577, 0.33, 0.5982], ["Ga", 0.8334, 0.6632, 0.6005], ["Ga", 0.8296, 0.1685, 0.5981], ["N", 0.1636, 0.6652, 0.5863], ["N", 0.3321, 0.9995, 0.5844], ["N", 0.1607, 0.1653, 0.5836], ["N", 0.3286, 0.5006, 0.5853], ["N", 0.5006, 0.8353, 0.5841], ["N", 0.4941, 0.334, 0.5842], ["N", 0.6668, 0.6635, 0.5849], ["N", 0.8318, 0.0008, 0.5846], ["N", 0.6638, 0.1678, 0.5842], ["N", 0.8296, 0.4961, 0.5854], ["N", 0.9965, 0.8319, 0.5851], ["N", 0.9974, 0.3347, 0.5846], ["Ga", 0.1659, 0.6658, 0.5438], ["Ga", 0.3335, 0.9997, 0.5429], ["Ga", 0.1654, 0.1667, 0.5427], ["Ga", 0.3325, 0.4998, 0.5435], ["Ga", 0.5, 0.8336, 0.5429], ["Ga", 0.4997, 0.3338, 0.5428], ["Ga", 0.6672, 0.6659, 0.5433], ["Ga", 0.8336, 0.0005, 0.5431], ["Ga", 0.6664, 0.1668, 0.543], ["Ga", 0.8332, 0.4996, 0.5438], ["Ga", 0.999, 0.833, 0.5435], ["Ga", 0.9999, 0.334, 0.5434], ["N", 0.0, 0.5, 0.5293], ["N", 0.1667, 0.8333, 0.5293], ["N", 0.0, 0.0, 0.5293], ["N", 0.1667, 0.3333, 0.5293], ["N", 0.3333, 0.6667, 0.5293], ["N", 0.3333, 0.1667, 0.5293], ["N", 0.5, 0.5, 0.5293], ["N", 0.6667, 0.8333, 0.5293], ["N", 0.5, 0.0, 0.5293], ["N", 0.6667, 0.3333, 0.5293], ["N", 0.8333, 0.6667, 0.5293], ["N", 0.8333, 0.1667, 0.5293], ["Ga", 0.0, 0.5, 0.4876], ["Ga", 0.1667, 0.8333, 0.4876], ["Ga", 0.0, 0.0, 0.4876], ["Ga", 0.1667, 0.3333, 0.4876], ["Ga", 0.3333, 0.6667, 0.4876], ["Ga", 0.3333, 0.1667, 0.4876], ["Ga", 0.5, 0.5, 0.4876], ["Ga", 0.6667, 0.8333, 0.4876], ["Ga", 0.5, 0.0, 0.4876], ["Ga", 0.6667, 0.3333, 0.4876], ["Ga", 0.8333, 0.6667, 0.4876], ["Ga", 0.8333, 0.1667, 0.4876], ["N", 0.1667, 0.6667, 0.4739], ["N", 0.3333, 1.0, 0.4739], ["N", 0.1667, 0.1667, 0.4739], ["N", 0.3333, 0.5, 0.4739], ["N", 0.5, 0.8333, 0.4739], ["N", 0.5, 0.3333, 0.4739], ["N", 0.6667, 0.6667, 0.4739], ["N", 0.8333, 1.0, 0.4739], ["N", 0.6667, 0.1667, 0.4739], ["N", 0.8333, 0.5, 0.4739], ["N", 0.0, 0.8333, 0.4739], ["N", 1.0, 0.3333, 0.4739], ["Ga", 0.1667, 0.6667, 0.4322], ["Ga", 0.3333, 1.0, 0.4322], ["Ga", 0.1667, 0.1667, 0.4322], ["Ga", 0.3333, 0.5, 0.4322], ["Ga", 0.5, 0.8333, 0.4322], ["Ga", 0.5, 0.3333, 0.4322], ["Ga", 0.6667, 0.6667, 0.4322], ["Ga", 0.8333, 1.0, 0.4322], ["Ga", 0.6667, 0.1667, 0.4322], ["Ga", 0.8333, 0.5, 0.4322], ["Ga", 0.0, 0.8333, 0.4322], ["Ga", 1.0, 0.3333, 0.4322], ["N", 0.0, 0.5, 0.4185], ["N", 0.1667, 0.8333, 0.4185], ["N", 0.0, 0.0, 0.4185], ["N", 0.1667, 0.3333, 0.4185], ["N", 0.3333, 0.6667, 0.4185], ["N", 0.3333, 0.1667, 0.4185], ["N", 0.5, 0.5, 0.4185], ["N", 0.6667, 0.8333, 0.4185], ["N", 0.5, 0.0, 0.4185], ["N", 0.6667, 0.3333, 0.4185], ["N", 0.8333, 0.6667, 0.4185], ["N", 0.8333, 0.1667, 0.4185], ["Ga", 0.0, 0.5, 0.3768], ["Ga", 0.1667, 0.8333, 0.3768], ["Ga", 0.0, 0.0, 0.3768], ["Ga", 0.1667, 0.3333, 0.3768], ["Ga", 0.3333, 0.6667, 0.3768], ["Ga", 0.3333, 0.1667, 0.3768], ["Ga", 0.5, 0.5, 0.3768], ["Ga", 0.6667, 0.8333, 0.3768], ["Ga", 0.5, 0.0, 0.3768], ["Ga", 0.6667, 0.3333, 0.3768], ["Ga", 0.8333, 0.6667, 0.3768], ["Ga", 0.8333, 0.1667, 0.3768], ["N", 0.1667, 0.6667, 0.3631], ["N", 0.3333, 1.0, 0.3631], ["N", 0.1667, 0.1667, 0.3631], ["N", 0.3333, 0.5, 0.3631], ["N", 0.5, 0.8333, 0.3631], ["N", 0.5, 0.3333, 0.3631], ["N", 0.6667, 0.6667, 0.3631], ["N", 0.8333, 1.0, 0.3631], ["N", 0.6667, 0.1667, 0.3631], ["N", 0.8333, 0.5, 0.3631], ["N", 0.0, 0.8333, 0.3631], ["N", 1.0, 0.3333, 0.3631], ["H", 0.3333, 1.0, 0.3414], ["H", 0.1667, 0.1667, 0.3414], ["H", 0.3333, 0.5, 0.3414], ["H", 0.5, 0.8333, 0.3414], ["H", 0.6667, 0.6667, 0.3414], ["H", 0.6667, 0.1667, 0.3414], ["H", 0.8333, 0.5, 0.3414], ["H", 0.0, 0.8333, 0.3414], ["H", 1.0, 0.3333, 0.3414], ["Ga", 0.0069, 0.4974, 0.999], ["Ga", 0.1708, 0.836, 0.9994], ["Ga", 0.0044, 0.0021, 0.0078], ["Ga", 0.1715, 0.3355, 0.9995], ["Ga", 0.3364, 0.6653, 0.9993], ["Ga", 0.3421, 0.1729, 0.9992], ["Ga", 0.5035, 0.4987, 0.0015], ["Ga", 0.6694, 0.8335, 0.0015], ["Ga", 0.5004, 0.9996, 0.0011], ["Ga", 0.6686, 0.3359, 0.9987], ["Ga", 0.8361, 0.666, 0.9995], ["Ga", 0.8407, 0.1721, 0.9988], ["N", 0.1702, 0.6684, 0.0126], ["N", 0.3356, 0.0033, 0.0137], ["N", 0.1729, 0.1682, 0.0137], ["N", 0.336, 0.4989, 0.0143], ["N", 0.5022, 0.8336, 0.0142], ["N", 0.5048, 0.3344, 0.0148], ["N", 0.6717, 0.6681, 0.0141], ["N", 0.8364, 0.0026, 0.0139], ["N", 0.671, 0.1686, 0.0125], ["N", 0.8391, 0.5004, 0.013], ["N", 0.0022, 0.8334, 0.0141], ["N", 0.0042, 0.3323, 0.0144], ["Ga", 0.1671, 0.6664, 0.0546], ["Ga", 0.3336, 0.0007, 0.0551], ["Ga", 0.1699, 0.1694, 0.0559], ["Ga", 0.3336, 0.5001, 0.0554], ["Ga", 0.4994, 0.8329, 0.0555], ["Ga", 0.5011, 0.3334, 0.0557], ["Ga", 0.6675, 0.6665, 0.0555], ["Ga", 0.832, 0.0008, 0.0561], ["Ga", 0.6675, 0.1676, 0.0546], ["Ga", 0.8341, 0.4994, 0.0546], ["Ga", 0.0001, 0.8312, 0.0561], ["Ga", 0.0004, 0.3334, 0.0553], ["N", 0.0, 0.5, 0.069], ["N", 0.1667, 0.8333, 0.069], ["N", 0.0, 0.0, 0.069], ["N", 0.1667, 0.3333, 0.069], ["N", 0.3333, 0.6667, 0.069], ["N", 0.3333, 0.1667, 0.069], ["N", 0.5, 0.5, 0.069], ["N", 0.6667, 0.8333, 0.069], ["N", 0.5, 0.0, 0.069], ["N", 0.6667, 0.3333, 0.069], ["N", 0.8333, 0.6667, 0.069], ["N", 0.8333, 0.1667, 0.069], ["Ga", 0.0, 0.5, 0.1108], ["Ga", 0.1667, 0.8333, 0.1108], ["Ga", 0.0, 0.0, 0.1108], ["Ga", 0.1667, 0.3333, 0.1108], ["Ga", 0.3333, 0.6667, 0.1108], ["Ga", 0.3333, 0.1667, 0.1108], ["Ga", 0.5, 0.5, 0.1108], ["Ga", 0.6667, 0.8333, 0.1108], ["Ga", 0.5, 0.0, 0.1108], ["Ga", 0.6667, 0.3333, 0.1108], ["Ga", 0.8333, 0.6667, 0.1108], ["Ga", 0.8333, 0.1667, 0.1108], ["N", 0.1667, 0.6667, 0.1244], ["N", 0.3333, 1.0, 0.1244], ["N", 0.1667, 0.1667, 0.1244], ["N", 0.3333, 0.5, 0.1244], ["N", 0.5, 0.8333, 0.1244], ["N", 0.5, 0.3333, 0.1244], ["N", 0.6667, 0.6667, 0.1244], ["N", 0.8333, 1.0, 0.1244], ["N", 0.6667, 0.1667, 0.1244], ["N", 0.8333, 0.5, 0.1244], ["N", 0.0, 0.8333, 0.1244], ["N", 1.0, 0.3333, 0.1244], ["Ga", 0.1667, 0.6667, 0.1662], ["Ga", 0.3333, 1.0, 0.1662], ["Ga", 0.1667, 0.1667, 0.1662], ["Ga", 0.3333, 0.5, 0.1662], ["Ga", 0.5, 0.8333, 0.1662], ["Ga", 0.5, 0.3333, 0.1662], ["Ga", 0.6667, 0.6667, 0.1662], ["Ga", 0.8333, 1.0, 0.1662], ["Ga", 0.6667, 0.1667, 0.1662], ["Ga", 0.8333, 0.5, 0.1662], ["Ga", 0.0, 0.8333, 0.1662], ["Ga", 1.0, 0.3333, 0.1662], ["N", 0.0, 0.5, 0.1798], ["N", 0.1667, 0.8333, 0.1798], ["N", 0.0, 0.0, 0.1798], ["N", 0.1667, 0.3333, 0.1798], ["N", 0.3333, 0.6667, 0.1798], ["N", 0.3333, 0.1667, 0.1798], ["N", 0.5, 0.5, 0.1798], ["N", 0.6667, 0.8333, 0.1798], ["N", 0.5, 0.0, 0.1798], ["N", 0.6667, 0.3333, 0.1798], ["N", 0.8333, 0.6667, 0.1798], ["N", 0.8333, 0.1667, 0.1798], ["Ga", 0.0, 0.5, 0.2215], ["Ga", 0.1667, 0.8333, 0.2215], ["Ga", 0.0, 0.0, 0.2215], ["Ga", 0.1667, 0.3333, 0.2215], ["Ga", 0.3333, 0.6667, 0.2215], ["Ga", 0.3333, 0.1667, 0.2215], ["Ga", 0.5, 0.5, 0.2215], ["Ga", 0.6667, 0.8333, 0.2215], ["Ga", 0.5, 0.0, 0.2215], ["Ga", 0.6667, 0.3333, 0.2215], ["Ga", 0.8333, 0.6667, 0.2215], ["Ga", 0.8333, 0.1667, 0.2215], ["N", 0.1667, 0.6667, 0.2352], ["N", 0.3333, 1.0, 0.2352], ["N", 0.1667, 0.1667, 0.2352], ["N", 0.3333, 0.5, 0.2352], ["N", 0.5, 0.8333, 0.2352], ["N", 0.5, 0.3333, 0.2352], ["N", 0.6667, 0.6667, 0.2352], ["N", 0.8333, 1.0, 0.2352], ["N", 0.6667, 0.1667, 0.2352], ["N", 0.8333, 0.5, 0.2352], ["N", 0.0, 0.8333, 0.2352], ["N", 1.0, 0.3333, 0.2352], ["H", 0.3333, 1.0, 0.2569], ["H", 0.1667, 0.1667, 0.2569], ["H", 0.3333, 0.5, 0.2569], ["H", 0.5, 0.8333, 0.2569], ["H", 0.6667, 0.6667, 0.2569], ["H", 0.6667, 0.1667, 0.2569], ["H", 0.8333, 0.5, 0.2569], ["H", 0.0, 0.8333, 0.2569], ["H", 1.0, 0.3333, 0.2569], ["O", 0.1735, 0.0001, 0.9147], ["O", 0.8369, 0.6476, 0.6397], ["O", 0.1696, 0.0801, 0.8036], ["O", 0.4825, 0.9906, 0.8624], ["O", 0.645, 0.4744, 0.6852], ["In", 0.0105, 0.905, 0.7256], ["O", 0.4253, 0.0527, 0.8082], ["O", 0.8897, 0.3618, 0.9099], ["O", 0.8274, 0.757, 0.8488], ["In", 0.8162, 0.6208, 0.8793], ["In", 0.6567, 0.0036, 0.941], ["In", 0.2786, 0.4987, 0.6587], ["O", 0.6941, 0.4741, 0.8136], ["O", 0.9979, 0.5021, 0.7967], ["In", 0.6855, 0.8487, 0.7176], ["O", 0.6887, 0.4364, 0.9031], ["In", 0.503, 0.1056, 0.7006], ["Hf", 0.5356, 0.8639, 0.6598], ["Hf", 0.4638, 0.803, 0.8713], ["O", 0.0072, 0.0108, 0.6384], ["O", 0.34, 0.3963, 0.6897], ["In", 0.0711, 0.5526, 0.8856], ["O", 0.0049, 0.4649, 0.9604], ["O", 0.5692, 0.6327, 0.7972], ["O", 0.1407, 0.8493, 0.6949], ["O", 0.4467, 0.7358, 0.7438], ["O", 0.35, 0.1445, 0.6872], ["Hf", 0.0249, 0.9267, 0.8279], ["O", 0.5313, 0.8168, 0.9116], ["In", 0.1788, 0.2318, 0.7146], ["O", 0.2165, 0.4059, 0.7398], ["O", 0.5347, 0.6986, 0.6888], ["O", 0.3605, 0.6921, 0.6386], ["O", 0.2708, 0.4879, 0.7968], ["O", 0.5953, 0.5702, 0.7406], ["Hf", 0.1737, 0.0078, 0.6619], ["O", 0.8507, 0.9696, 0.743], ["In", 0.2798, 0.8869, 0.8395], ["O", 0.2549, 0.727, 0.8727], ["O", 0.846, 0.1614, 0.9593], ["In", 0.6818, 0.6639, 0.6608], ["O", 0.9827, 0.4957, 0.6407], ["Hf", 0.5093, 0.3616, 0.9311], ["O", 0.0263, 0.2707, 0.6915], ["In", 0.0273, 0.4356, 0.7116], ["Hf", 0.5126, 0.6678, 0.9412], ["Hf", 0.0929, 0.4209, 0.7731], ["O", 0.6392, 0.9131, 0.7976], ["O", 0.5124, 0.9957, 0.6372], ["O", 0.308, 0.1593, 0.635], ["O", 0.739, 0.0891, 0.9016], ["O", 0.0543, 0.0482, 0.6902], ["In", 0.8195, 0.3922, 0.8208], ["O", 0.4851, 0.5051, 0.6383], ["O", 0.2545, 0.2986, 0.8504], ["O", 0.8998, 0.5029, 0.8595], ["In", 0.3462, 0.0264, 0.9383], ["In", 0.3553, 0.4639, 0.8797], ["O", 0.7208, 0.4362, 0.7546], ["O", 0.8638, 0.9048, 0.8043], ["O", 0.0873, 0.7904, 0.8164], ["O", 0.3535, 0.6487, 0.9613], ["Hf", 0.8383, 0.9845, 0.886], ["O", 0.524, 0.1744, 0.914], ["O", 0.7353, 0.9848, 0.6821], ["O", 0.1716, 0.8673, 0.9612], ["Hf", 0.5844, 0.0382, 0.8221], ["In", 0.2795, 0.7752, 0.7232], ["Hf", 0.0257, 0.3062, 0.9331], ["In", 0.4147, 0.5514, 0.7222], ["O", 0.4876, 0.988, 0.9617], ["O", 0.8373, 0.1792, 0.6368], ["O", 0.0124, 0.1419, 0.9082], ["O", 0.3745, 0.2035, 0.9606], ["O", 0.1265, 0.5905, 0.7467], ["O", 0.2409, 0.8631, 0.7594], ["In", 0.847, 0.0621, 0.7808], ["In", 0.4275, 0.7062, 0.7879], ["O", 0.6657, 0.8187, 0.6362], ["O", 0.4936, 0.6465, 0.8558], ["O", 0.8097, 0.7586, 0.7012], ["O", 0.5126, 0.5405, 0.9106], ["O", 0.4459, 0.8992, 0.6958], ["O", 0.7069, 0.2189, 0.8481], ["In", 0.7165, 0.2478, 0.7493], ["O", 0.6666, 0.3598, 0.9598], ["O", 0.1625, 0.8481, 0.6377], ["O", 0.503, 0.1232, 0.7451], ["O", 0.9236, 0.2987, 0.7467], ["Hf", 0.5905, 0.4743, 0.7806], ["O", 0.9797, 0.6571, 0.9091], ["In", 0.4584, 0.3275, 0.6609], ["O", 0.4108, 0.8076, 0.8235], ["Hf", 0.926, 0.1146, 0.6635], ["O", 0.3424, 0.2827, 0.9027], ["O", 0.4013, 0.3095, 0.7845], ["O", 0.1854, 0.9894, 0.8582], ["Hf", 0.2355, 0.2849, 0.8083], ["O", 0.6203, 0.3119, 0.637], ["O", 0.8604, 0.6733, 0.9607], ["Hf", 0.6982, 0.2463, 0.8902], ["In", 0.8549, 0.4954, 0.94], ["O", 0.1546, 0.314, 0.9614], ["O", 0.1724, 0.4476, 0.9011], ["O", 0.916, 0.537, 0.6975], ["Hf", 0.1717, 0.1276, 0.8845], ["O", 0.5187, 0.5046, 0.9626], ["O", 0.9215, 0.7168, 0.7484], ["O", 0.8446, 0.8298, 0.9063], ["O", 0.6695, 0.8365, 0.9619], ["Hf", 0.7663, 0.5718, 0.7208], ["In", 0.3253, 0.0766, 0.7713], ["In", 0.7851, 0.3954, 0.6641], ["O", 0.1775, 0.0885, 0.7434], ["Hf", 0.6829, 0.7781, 0.8263], ["O", 0.6813, 0.9199, 0.8547], ["In", 0.003, 0.8302, 0.9331], ["In", 0.0745, 0.6778, 0.6657], ["O", 0.7408, 0.1889, 0.7929], ["In", 0.0551, 0.6962, 0.7762], ["O", 0.9889, 0.0495, 0.8573], ["O", 0.7107, 0.2551, 0.7006], ["O", 0.0408, 0.2369, 0.7941], ["O", 0.1477, 0.319, 0.6379], ["O", 0.201, 0.6001, 0.6892]]}, "structure_after_r2scan": {"lattice_angstrom": [[9.567, 5.524, 0.0], [-9.567, 5.524, 0.0], [0.0, 0.0, 46.894]], "sites_fractional": [["Ga", 0.9972, 0.4988, 0.5994], ["Ga", 0.1658, 0.8362, 0.5983], ["Ga", 0.9964, 0.9993, 0.5975], ["Ga", 0.1594, 0.3267, 0.5982], ["Ga", 0.3338, 0.6683, 0.599], ["Ga", 0.3287, 0.1654, 0.5963], ["Ga", 0.4977, 0.5017, 0.5972], ["Ga", 0.6647, 0.8316, 0.5972], ["Ga", 0.4991, 0.0018, 0.5982], ["Ga", 0.6592, 0.332, 0.5995], ["Ga", 0.8347, 0.6664, 0.5999], ["Ga", 0.8282, 0.17, 0.5967], ["N", 0.1649, 0.6674, 0.586], ["N", 0.332, 0.9995, 0.5843], ["N", 0.1617, 0.164, 0.5834], ["N", 0.3275, 0.4984, 0.5851], ["N", 0.4982, 0.833, 0.5843], ["N", 0.4959, 0.3333, 0.5843], ["N", 0.6688, 0.6666, 0.5845], ["N", 0.8306, 0.0016, 0.5847], ["N", 0.6618, 0.1688, 0.5841], ["N", 0.8302, 0.498, 0.5858], ["N", 0.9976, 0.8331, 0.5847], ["N", 0.9974, 0.3352, 0.5841], ["Ga", 0.1664, 0.6666, 0.5437], ["Ga", 0.3333, 0.9996, 0.5429], ["Ga", 0.1659, 0.1666, 0.5425], ["Ga", 0.3322, 0.4998, 0.5434], ["Ga", 0.4995, 0.8332, 0.543], ["Ga", 0.5001, 0.3335, 0.5429], ["Ga", 0.6678, 0.6667, 0.5431], ["Ga", 0.8332, 0.0003, 0.543], ["Ga", 0.6657, 0.1672, 0.5429], ["Ga", 0.8328, 0.4996, 0.5438], ["Ga", 0.9994, 0.833, 0.5432], ["Ga", 0.0001, 0.3342, 0.5429], ["N", 0.0, 0.5, 0.5293], ["N", 0.1667, 0.8333, 0.5293], ["N", 0.0, 0.0, 0.5293], ["N", 0.1667, 0.3333, 0.5293], ["N", 0.3333, 0.6667, 0.5293], ["N", 0.3333, 0.1667, 0.5293], ["N", 0.5, 0.5, 0.5293], ["N", 0.6667, 0.8333, 0.5293], ["N", 0.5, 0.0, 0.5293], ["N", 0.6667, 0.3333, 0.5293], ["N", 0.8333, 0.6667, 0.5293], ["N", 0.8333, 0.1667, 0.5293], ["Ga", 0.0, 0.5, 0.4876], ["Ga", 0.1667, 0.8333, 0.4876], ["Ga", 0.0, 0.0, 0.4876], ["Ga", 0.1667, 0.3333, 0.4876], ["Ga", 0.3333, 0.6667, 0.4876], ["Ga", 0.3333, 0.1667, 0.4876], ["Ga", 0.5, 0.5, 0.4876], ["Ga", 0.6667, 0.8333, 0.4876], ["Ga", 0.5, 0.0, 0.4876], ["Ga", 0.6667, 0.3333, 0.4876], ["Ga", 0.8333, 0.6667, 0.4876], ["Ga", 0.8333, 0.1667, 0.4876], ["N", 0.1667, 0.6667, 0.4739], ["N", 0.3333, 1.0, 0.4739], ["N", 0.1667, 0.1667, 0.4739], ["N", 0.3333, 0.5, 0.4739], ["N", 0.5, 0.8333, 0.4739], ["N", 0.5, 0.3333, 0.4739], ["N", 0.6667, 0.6667, 0.4739], ["N", 0.8333, 1.0, 0.4739], ["N", 0.6667, 0.1667, 0.4739], ["N", 0.8333, 0.5, 0.4739], ["N", 0.0, 0.8333, 0.4739], ["N", 1.0, 0.3333, 0.4739], ["Ga", 0.1667, 0.6667, 0.4322], ["Ga", 0.3333, 1.0, 0.4322], ["Ga", 0.1667, 0.1667, 0.4322], ["Ga", 0.3333, 0.5, 0.4322], ["Ga", 0.5, 0.8333, 0.4322], ["Ga", 0.5, 0.3333, 0.4322], ["Ga", 0.6667, 0.6667, 0.4322], ["Ga", 0.8333, 1.0, 0.4322], ["Ga", 0.6667, 0.1667, 0.4322], ["Ga", 0.8333, 0.5, 0.4322], ["Ga", 0.0, 0.8333, 0.4322], ["Ga", 1.0, 0.3333, 0.4322], ["N", 0.0, 0.5, 0.4185], ["N", 0.1667, 0.8333, 0.4185], ["N", 0.0, 0.0, 0.4185], ["N", 0.1667, 0.3333, 0.4185], ["N", 0.3333, 0.6667, 0.4185], ["N", 0.3333, 0.1667, 0.4185], ["N", 0.5, 0.5, 0.4185], ["N", 0.6667, 0.8333, 0.4185], ["N", 0.5, 0.0, 0.4185], ["N", 0.6667, 0.3333, 0.4185], ["N", 0.8333, 0.6667, 0.4185], ["N", 0.8333, 0.1667, 0.4185], ["Ga", 0.0, 0.5, 0.3768], ["Ga", 0.1667, 0.8333, 0.3768], ["Ga", 0.0, 0.0, 0.3768], ["Ga", 0.1667, 0.3333, 0.3768], ["Ga", 0.3333, 0.6667, 0.3768], ["Ga", 0.3333, 0.1667, 0.3768], ["Ga", 0.5, 0.5, 0.3768], ["Ga", 0.6667, 0.8333, 0.3768], ["Ga", 0.5, 0.0, 0.3768], ["Ga", 0.6667, 0.3333, 0.3768], ["Ga", 0.8333, 0.6667, 0.3768], ["Ga", 0.8333, 0.1667, 0.3768], ["N", 0.1667, 0.6667, 0.3631], ["N", 0.3333, 1.0, 0.3631], ["N", 0.1667, 0.1667, 0.3631], ["N", 0.3333, 0.5, 0.3631], ["N", 0.5, 0.8333, 0.3631], ["N", 0.5, 0.3333, 0.3631], ["N", 0.6667, 0.6667, 0.3631], ["N", 0.8333, 1.0, 0.3631], ["N", 0.6667, 0.1667, 0.3631], ["N", 0.8333, 0.5, 0.3631], ["N", 0.0, 0.8333, 0.3631], ["N", 1.0, 0.3333, 0.3631], ["H", 0.3333, 1.0, 0.3414], ["H", 0.1667, 0.1667, 0.3414], ["H", 0.3333, 0.5, 0.3414], ["H", 0.5, 0.8333, 0.3414], ["H", 0.6667, 0.6667, 0.3414], ["H", 0.6667, 0.1667, 0.3414], ["H", 0.8333, 0.5, 0.3414], ["H", 0.0, 0.8333, 0.3414], ["H", 1.0, 0.3333, 0.3414], ["Ga", 0.0061, 0.4966, 0.999], ["Ga", 0.1699, 0.8352, 0.9992], ["Ga", 0.0039, 0.002, 0.0075], ["Ga", 0.1704, 0.3347, 0.9993], ["Ga", 0.3363, 0.6652, 0.9991], ["Ga", 0.3408, 0.1719, 0.9992], ["Ga", 0.5026, 0.4981, 0.0015], ["Ga", 0.6691, 0.8334, 0.0013], ["Ga", 0.4992, 0.9989, 0.0009], ["Ga", 0.6671, 0.3349, 0.9988], ["Ga", 0.8354, 0.6656, 0.9996], ["Ga", 0.8392, 0.1711, 0.9987], ["N", 0.1699, 0.6678, 0.0125], ["N", 0.3347, 0.0025, 0.0137], ["N", 0.1724, 0.1682, 0.0136], ["N", 0.3353, 0.4986, 0.0141], ["N", 0.502, 0.8334, 0.0141], ["N", 0.5038, 0.3339, 0.0148], ["N", 0.6709, 0.6678, 0.014], ["N", 0.8358, 0.0022, 0.0138], ["N", 0.67, 0.1679, 0.0125], ["N", 0.8383, 0.4998, 0.0129], ["N", 0.0017, 0.8331, 0.014], ["N", 0.0034, 0.3314, 0.0143], ["Ga", 0.1671, 0.6663, 0.0545], ["Ga", 0.3335, 0.0006, 0.0551], ["Ga", 0.1699, 0.1694, 0.0558], ["Ga", 0.3334, 0.5, 0.0552], ["Ga", 0.4993, 0.8329, 0.0554], ["Ga", 0.5009, 0.3334, 0.0556], ["Ga", 0.6673, 0.6665, 0.0554], ["Ga", 0.8319, 0.0008, 0.056], ["Ga", 0.6672, 0.1675, 0.0546], ["Ga", 0.834, 0.4993, 0.0546], ["Ga", 0.0001, 0.8312, 0.056], ["Ga", 0.0003, 0.3333, 0.0552], ["N", 0.0, 0.5, 0.069], ["N", 0.1667, 0.8333, 0.069], ["N", 0.0, 0.0, 0.069], ["N", 0.1667, 0.3333, 0.069], ["N", 0.3333, 0.6667, 0.069], ["N", 0.3333, 0.1667, 0.069], ["N", 0.5, 0.5, 0.069], ["N", 0.6667, 0.8333, 0.069], ["N", 0.5, 0.0, 0.069], ["N", 0.6667, 0.3333, 0.069], ["N", 0.8333, 0.6667, 0.069], ["N", 0.8333, 0.1667, 0.069], ["Ga", 0.0, 0.5, 0.1108], ["Ga", 0.1667, 0.8333, 0.1108], ["Ga", 0.0, 0.0, 0.1108], ["Ga", 0.1667, 0.3333, 0.1108], ["Ga", 0.3333, 0.6667, 0.1108], ["Ga", 0.3333, 0.1667, 0.1108], ["Ga", 0.5, 0.5, 0.1108], ["Ga", 0.6667, 0.8333, 0.1108], ["Ga", 0.5, 0.0, 0.1108], ["Ga", 0.6667, 0.3333, 0.1108], ["Ga", 0.8333, 0.6667, 0.1108], ["Ga", 0.8333, 0.1667, 0.1108], ["N", 0.1667, 0.6667, 0.1244], ["N", 0.3333, 1.0, 0.1244], ["N", 0.1667, 0.1667, 0.1244], ["N", 0.3333, 0.5, 0.1244], ["N", 0.5, 0.8333, 0.1244], ["N", 0.5, 0.3333, 0.1244], ["N", 0.6667, 0.6667, 0.1244], ["N", 0.8333, 1.0, 0.1244], ["N", 0.6667, 0.1667, 0.1244], ["N", 0.8333, 0.5, 0.1244], ["N", 0.0, 0.8333, 0.1244], ["N", 1.0, 0.3333, 0.1244], ["Ga", 0.1667, 0.6667, 0.1662], ["Ga", 0.3333, 1.0, 0.1662], ["Ga", 0.1667, 0.1667, 0.1662], ["Ga", 0.3333, 0.5, 0.1662], ["Ga", 0.5, 0.8333, 0.1662], ["Ga", 0.5, 0.3333, 0.1662], ["Ga", 0.6667, 0.6667, 0.1662], ["Ga", 0.8333, 1.0, 0.1662], ["Ga", 0.6667, 0.1667, 0.1662], ["Ga", 0.8333, 0.5, 0.1662], ["Ga", 0.0, 0.8333, 0.1662], ["Ga", 1.0, 0.3333, 0.1662], ["N", 0.0, 0.5, 0.1798], ["N", 0.1667, 0.8333, 0.1798], ["N", 0.0, 0.0, 0.1798], ["N", 0.1667, 0.3333, 0.1798], ["N", 0.3333, 0.6667, 0.1798], ["N", 0.3333, 0.1667, 0.1798], ["N", 0.5, 0.5, 0.1798], ["N", 0.6667, 0.8333, 0.1798], ["N", 0.5, 0.0, 0.1798], ["N", 0.6667, 0.3333, 0.1798], ["N", 0.8333, 0.6667, 0.1798], ["N", 0.8333, 0.1667, 0.1798], ["Ga", 0.0, 0.5, 0.2215], ["Ga", 0.1667, 0.8333, 0.2215], ["Ga", 0.0, 0.0, 0.2215], ["Ga", 0.1667, 0.3333, 0.2215], ["Ga", 0.3333, 0.6667, 0.2215], ["Ga", 0.3333, 0.1667, 0.2215], ["Ga", 0.5, 0.5, 0.2215], ["Ga", 0.6667, 0.8333, 0.2215], ["Ga", 0.5, 0.0, 0.2215], ["Ga", 0.6667, 0.3333, 0.2215], ["Ga", 0.8333, 0.6667, 0.2215], ["Ga", 0.8333, 0.1667, 0.2215], ["N", 0.1667, 0.6667, 0.2352], ["N", 0.3333, 1.0, 0.2352], ["N", 0.1667, 0.1667, 0.2352], ["N", 0.3333, 0.5, 0.2352], ["N", 0.5, 0.8333, 0.2352], ["N", 0.5, 0.3333, 0.2352], ["N", 0.6667, 0.6667, 0.2352], ["N", 0.8333, 1.0, 0.2352], ["N", 0.6667, 0.1667, 0.2352], ["N", 0.8333, 0.5, 0.2352], ["N", 0.0, 0.8333, 0.2352], ["N", 1.0, 0.3333, 0.2352], ["H", 0.3333, 1.0, 0.2569], ["H", 0.1667, 0.1667, 0.2569], ["H", 0.3333, 0.5, 0.2569], ["H", 0.5, 0.8333, 0.2569], ["H", 0.6667, 0.6667, 0.2569], ["H", 0.6667, 0.1667, 0.2569], ["H", 0.8333, 0.5, 0.2569], ["H", 0.0, 0.8333, 0.2569], ["H", 1.0, 0.3333, 0.2569], ["O", 0.167, 0.997, 0.9151], ["O", 0.8473, 0.6698, 0.6396], ["O", 0.1546, 0.0675, 0.8041], ["O", 0.4672, 0.9764, 0.8626], ["O", 0.6125, 0.4798, 0.6872], ["In", 0.999, 0.9007, 0.726], ["O", 0.4091, 0.0368, 0.8086], ["O", 0.8846, 0.3576, 0.9108], ["O", 0.8145, 0.7446, 0.8484], ["In", 0.8031, 0.6152, 0.8803], ["In", 0.6524, 0.0024, 0.9405], ["In", 0.1958, 0.4807, 0.6595], ["O", 0.6834, 0.4663, 0.8124], ["O", 0.9834, 0.4886, 0.7973], ["In", 0.6897, 0.8559, 0.7153], ["O", 0.6807, 0.4325, 0.9041], ["In", 0.4745, 0.0977, 0.7017], ["Hf", 0.5119, 0.8494, 0.6595], ["Hf", 0.4516, 0.7915, 0.8714], ["O", 0.9974, 0.0084, 0.6376], ["O", 0.3131, 0.404, 0.6863], ["In", 0.0568, 0.5413, 0.8854], ["O", 0.0021, 0.4626, 0.9605], ["O", 0.555, 0.6217, 0.7974], ["O", 0.1106, 0.8554, 0.6928], ["O", 0.4202, 0.7229, 0.7443], ["O", 0.3335, 0.1572, 0.689], ["Hf", 0.0104, 0.9137, 0.8286], ["O", 0.5303, 0.8137, 0.9111], ["In", 0.2028, 0.2336, 0.7149], ["O", 0.1973, 0.3968, 0.7378], ["O", 0.531, 0.7074, 0.6896], ["O", 0.3448, 0.6757, 0.6392], ["O", 0.256, 0.4726, 0.7967], ["O", 0.5753, 0.5606, 0.7411], ["Hf", 0.16, 0.0117, 0.661], ["O", 0.8459, 0.9674, 0.7428], ["In", 0.2663, 0.8749, 0.8401], ["O", 0.2415, 0.7131, 0.8727], ["O", 0.842, 0.1581, 0.9592], ["In", 0.6747, 0.6625, 0.6602], ["O", 0.9988, 0.5, 0.6399], ["Hf", 0.5019, 0.3567, 0.9313], ["O", 0.981, 0.3027, 0.6824], ["In", 0.0096, 0.4422, 0.7143], ["Hf", 0.5139, 0.6671, 0.9411], ["Hf", 0.0784, 0.4071, 0.7732], ["O", 0.6273, 0.9023, 0.7973], ["O", 0.5031, 0.9896, 0.6368], ["O", 0.3109, 0.1589, 0.6354], ["O", 0.7323, 0.0878, 0.9009], ["O", 0.0483, 0.0739, 0.6899], ["In", 0.8036, 0.3796, 0.8209], ["O", 0.5019, 0.5081, 0.636], ["O", 0.2429, 0.2878, 0.8506], ["O", 0.8735, 0.4788, 0.8614], ["In", 0.3417, 0.0226, 0.9379], ["In", 0.3461, 0.4547, 0.8799], ["O", 0.7019, 0.4233, 0.7533], ["O", 0.8522, 0.8941, 0.8044], ["O", 0.0743, 0.7784, 0.8168], ["O", 0.3557, 0.651, 0.961], ["Hf", 0.8264, 0.9771, 0.8862], ["O", 0.5199, 0.1721, 0.9138], ["O", 0.7319, 0.9901, 0.6805], ["O", 0.1686, 0.8624, 0.961], ["Hf", 0.5712, 0.0253, 0.8223], ["In", 0.2672, 0.7675, 0.7242], ["Hf", 0.0209, 0.3006, 0.9332], ["In", 0.4034, 0.5517, 0.7198], ["O", 0.4852, 0.9879, 0.9616], ["O", 0.8216, 0.1809, 0.6357], ["O", 0.0017, 0.1328, 0.9085], ["O", 0.3693, 0.199, 0.9605], ["O", 0.1118, 0.5827, 0.7488], ["O", 0.2129, 0.854, 0.7578], ["In", 0.8338, 0.0503, 0.7812], ["In", 0.4117, 0.6912, 0.7879], ["O", 0.6534, 0.8169, 0.6363], ["O", 0.4838, 0.6365, 0.8559], ["O", 0.8037, 0.7563, 0.7006], ["O", 0.5057, 0.5357, 0.9104], ["O", 0.424, 0.8949, 0.6948], ["O", 0.691, 0.2063, 0.8481], ["In", 0.6978, 0.2339, 0.7494], ["O", 0.662, 0.3557, 0.9601], ["O", 0.1555, 0.8527, 0.6377], ["O", 0.4826, 0.1105, 0.7459], ["O", 0.9069, 0.2896, 0.7467], ["Hf", 0.5748, 0.4638, 0.7799], ["O", 0.9717, 0.6519, 0.9086], ["In", 0.4573, 0.3347, 0.6601], ["O", 0.3996, 0.7946, 0.8237], ["Hf", 0.9209, 0.1176, 0.6625], ["O", 0.3352, 0.2758, 0.9025], ["O", 0.3869, 0.2982, 0.7848], ["O", 0.1711, 0.9779, 0.8589], ["Hf", 0.221, 0.2722, 0.8087], ["O", 0.6373, 0.3244, 0.639], ["O", 0.8568, 0.6715, 0.9607], ["Hf", 0.6952, 0.2486, 0.8898], ["In", 0.8503, 0.4923, 0.9406], ["O", 0.1523, 0.3117, 0.9612], ["O", 0.1612, 0.4369, 0.9005], ["O", 0.8827, 0.5172, 0.6951], ["Hf", 0.1613, 0.1207, 0.8846], ["O", 0.517, 0.5035, 0.9625], ["O", 0.9035, 0.7063, 0.748], ["O", 0.8357, 0.8217, 0.9059], ["O", 0.6703, 0.837, 0.9617], ["Hf", 0.7455, 0.5605, 0.7198], ["In", 0.3084, 0.0631, 0.7726], ["In", 0.7973, 0.3297, 0.663], ["O", 0.1675, 0.0817, 0.744], ["Hf", 0.6695, 0.7671, 0.8262], ["O", 0.6689, 0.9109, 0.8544], ["In", 0.9985, 0.8251, 0.9329], ["In", 0.022, 0.6759, 0.6643], ["O", 0.7245, 0.1765, 0.793], ["In", 0.0331, 0.6831, 0.7766], ["O", 0.9759, 0.0398, 0.8576], ["O", 0.6839, 0.235, 0.7015], ["O", 0.0262, 0.2239, 0.7943], ["O", 0.1287, 0.3008, 0.6368], ["O", 0.1741, 0.6098, 0.6907]]}, "definitions": "The barrier for holes is the channel's valence edge less the insulator's, and that for electrons is the insulator's conduction edge less the channel's. By our own rule, the glass's valence edge passes over one filled level for every 20 anions, which in oxides usually puts it 0.2 to 0.7 eV under the highest, and with nitrogen can put it further. Its conduction edge passes over up to as many empty levels that are spread over fewer than ten atoms.", "run_times": ["r²SCAN and HSE06 on the channel's crystal (4 atoms): 11 s on 16 vCPUs (Intel Xeon).", "melt, quench and vibrations of the glass with PET-MAD, 6 runs (108 atoms): 2,536 to 2,999 s each on 4 vCPUs (AMD EPYC).", "r²SCAN relaxation of the glass in the DFT code, 6 runs (108 atoms): 179 to 828 s each on 16 vCPUs (AMD EPYC, Intel Xeon).", "levels of the glass in the DFT code, once with HSE06 and twice with dielectric-dependent PBE0, 6 runs (108 atoms): 444 to 986 s each on 16 vCPUs (AMD EPYC, Intel Xeon).", "melt and quench of the insulator on the channel with PET-MAD, 10 runs (293 atoms): 1,024 to 2,036 s each on 16 vCPUs (AMD EPYC, Intel Xeon).", "r²SCAN relaxation of the stack in the DFT code, 10 runs (383 atoms): 410 to 1,141 s each on 16 vCPUs (AMD EPYC, Intel Xeon)."]}